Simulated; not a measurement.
{"material": "amorphous SiO₂/largely crystalline HfO₂ with an oxide layer of Mg, at 10.9×10¹⁴ cations/cm²", "family": "thinner and thicker dipole layers between amorphous silica and largely crystalline hafnia", "design": {"dopant": "Mg", "codopant": null, "share": 50, "cations": 12}, "added_cations_1e14_per_cm2": {"Mg": 10.88}, "method": "Learned potentials made this structure. NEP89 quenched the two films, and PET-MAD relaxed them, and then, with every mass set to 25 u, melted the middle of the stack at 5000 K, held it at 3200 K for 4.5 ps, cooled it to 1400 K in 9 ps and then to 100 K, and relaxed it. r²SCAN at 500 eV (PAW, Γ point, dipole correction) then relaxed it for up to 12 steps, towards 0.12 eV/Å. Atoms tagged 0 stayed where the potentials put them, and those tagged 2 moved as one body. The undoped stacks' and crystalline oxides' values were calculated beforehand in the DFT code, with the same PAW files. A threshold shift is the vacuum step of a blank, which is the same stack with a layer of HfO₂, less this stack's. The blank's layer has as many cations as this one. What HSE06 adds to the blank is taken from a blank with eight. No cell was tested for whether bonds still join the silica to the hafnia.", "check_against_measurements": "At this dose the method failed its check. With La, Al and Y, mean shifts from the blank were 0.37 V off, where predicting no shift gives 0.29, though the three came out in the measured order. From the stack with no layer, which wasn't the check's zero, they were 0.20 V off. The measured values were interpolated or scaled from other doses, and the other elements and quantities are unchecked at this one. Measured with Mg alone, in other stacks: −0.2 V (Ritzenthaler et al., ICICDT 2015) and −0.5 V (Sato et al., VLSI Symposium 2008), both at unknown doses.", "limits": "There is no silicon channel, gate metal or fixed charge, and the layer was put at the interface by hand. The potentials have no explicit long-range electrostatics. PET-MAD's energies favour large dipoles more than r²SCAN's do, so it probably exaggerates differences between layers. The slab's free faces can set its gap. The melt's height is fixed by an assumed volume for each oxide, which the added thickness mostly repeats.", "note": "This is one small glass. Its step scatters from glass to glass by 0.6 to 1.2 V, depending on the layer, so only the mean of many is a prediction. A state's shares are as the DFT code divides it among the atoms, and another division would give other shares.", "zero_of_the_shifts": "The blank only adds HfO₂ to HfO₂, which should shift nothing, yet its vacuum step lies 0.41 ± 0.05 V from that of the stack with no layer, for an unknown cause. So the zero of these shifts is unsure by about that much, and those from the blank were mostly more negative than the measured ones.", "threshold_shift_of_all_cells_V": {"mean": -0.498, "standard_error": 0.091, "cells": 128, "mean_from_the_stack_with_no_layer": -0.088}, "r2SCAN": {"vacuum_step_hafnia_less_silica_eV": -1.887, "slab_gap_eV": 3.537, "highest_filled_state_shares": {"O": 0.95, "Si": 0.04, "Hf": 0.0, "Mg": 0.01}, "lowest_empty_state_shares": {"O": 0.42, "Si": 0.0, "Hf": 0.57, "Mg": 0.01}, "threshold_shift_V": 0.083, "largest_force_left_eV_per_angstrom": 0.098, "dopants": {"Mg": {"effective_coordination_number": 4.43, "oxygen_bond_angstrom": 2.041, "share_of_its_oxygens_on_Si": 0.44, "share_of_its_oxygens_on_Hf": 0.72}}, "Si_O_Si_bridges": 39, "oxygens_on_one_Si": 18, "O_O_bonds": 0}, "structure_from_the_learned_potentials": {"cell_angstrom": [10.5, 10.5, 29.0], "elements": "O O Si O O O O Si O O O Si O O O Si O Si Si O O O O O O O Si O Si Si O O O Si O O Si O Si O Si O O O O Si O O Si O Si O O O O Si O O Si O O Si Si O O Si Si O Si Si O O O O Hf O O O O O O O O O Hf Hf O Hf Hf O O Hf O Hf O O O Hf O Hf Hf O O O O O O Hf Hf O O O Hf Hf O O Hf O Hf O O Hf O O O Hf O O O O Hf Hf O Hf O O O Hf O O O O Hf Hf O Mg O O O Mg Mg O O Mg O Mg O Mg Mg O Mg Mg O Mg O O Mg Mg", "tags": "100010011000011001001011001001101010111110011001111100111000010011110011221211122212221211122112112121212221221112121211222212211112221121112121111111111111111111111111", "positions_angstrom": [[6.462, 9.241, 9.929], [10.329, 9.98, 5.524], [3.38, 1.358, 6.227], [6.757, 5.049, 8.42], [0.773, 9.632, 10.119], [6.169, 8.656, 5.723], [4.841, 9.188, 7.906], [3.958, 9.062, 12.058], [4.355, 6.161, 9.474], [3.032, 5.545, 5.298], [8.821, 7.913, 5.599], [7.364, 7.682, 6.267], [7.902, 3.769, 6.452], [8.829, 4.687, 10.228], [2.72, 2.686, 13.782], [0.332, 0.782, 6.342], [10.494, 8.426, 7.632], [3.99, 2.127, 9.305], [10.331, 9.633, 8.721], [9.469, 2.91, 8.448], [10.389, 2.941, 10.986], [4.723, 3.605, 9.048], [9.324, 6.695, 14.478], [5.081, 0.904, 9.631], [10.488, 4.592, 6.743], [1.016, 7.548, 5.333], [10.051, 3.751, 9.684], [3.54, 8.05, 5.961], [9.413, 3.357, 6.887], [5.692, 5.163, 15.152], [3.188, 4.481, 12.04], [0.295, 0.471, 7.945], [2.84, 2.17, 10.376], [10.304, 8.426, 6.002], [3.446, 7.578, 12.499], [1.853, 0.997, 5.906], [1.073, 9.825, 11.735], [8.043, 7.22, 10.292], [8.055, 0.371, 20.01], [6.461, 3.728, 15.278], [3.877, 3.735, 13.271], [9.912, 2.078, 6.02], [6.963, 6.157, 5.963], [6.272, 5.135, 10.837], [0.801, 4.698, 9.222], [3.625, 4.202, 6.064], [1.872, 6.428, 7.464], [2.669, 10.064, 12.339], [7.691, 8.461, 9.316], [4.015, 9.082, 10.434], [5.416, 4.999, 9.398], [0.543, 0.699, 12.438], [3.558, 1.579, 7.834], [3.666, 2.724, 5.375], [6.308, 1.14, 14.749], [5.043, 9.803, 9.406], [5.255, 9.552, 12.88], [4.324, 0.111, 5.76], [2.386, 6.914, 5.98], [5.187, 4.408, 6.432], [7.48, 7.823, 7.866], [7.966, 6.673, 13.616], [4.714, 9.126, 6.304], [2.556, 3.998, 7.288], [0.641, 8.45, 12.504], [7.762, 5.736, 10.787], [6.562, 2.591, 14.062], [7.988, 2.578, 13.297], [6.7, 4.818, 6.809], [1.29, 4.928, 7.7], [8.266, 5.662, 12.368], [8.839, 9.584, 9.283], [6.361, 5.718, 23.637], [1.111, 8.472, 21.877], [2.705, 9.379, 16.63], [1.103, 5.745, 21.685], [8.586, 6.387, 17.528], [5.321, 2.992, 13.062], [0.104, 3.495, 13.497], [4.615, 8.474, 21.865], [4.613, 0.499, 21.68], [6.361, 0.468, 23.633], [2.702, 4.747, 19.978], [2.858, 5.72, 23.631], [9.864, 9.592, 22.174], [8.109, 1.755, 23.27], [3.664, 6.79, 18.282], [8.11, 7.004, 23.267], [1.126, 3.605, 15.174], [9.859, 8.448, 16.618], [2.873, 9.66, 20.11], [4.611, 1.757, 23.264], [4.61, 3.223, 21.874], [4.529, 0.09, 19.448], [5.7, 1.271, 18.007], [9.861, 8.157, 23.702], [1.184, 6.353, 17.712], [10.233, 10.43, 16.161], [6.359, 8.16, 23.689], [4.664, 5.654, 19.527], [4.611, 7.009, 23.258], [0.86, 2.433, 18.748], [6.359, 2.91, 23.698], [6.611, 10.076, 20.003], [1.107, 3.22, 21.874], [9.858, 5.715, 23.637], [8.117, 8.469, 21.877], [9.602, 2.88, 18.062], [9.856, 4.339, 22.167], [9.857, 2.908, 23.695], [6.436, 4.454, 20.122], [3.489, 0.32, 15.629], [8.062, 5.836, 19.325], [2.857, 4.34, 22.167], [9.425, 10.015, 19.84], [2.864, 8.159, 23.688], [3.036, 5.904, 16.544], [9.864, 0.467, 23.646], [6.826, 9.732, 14.128], [3.337, 1.572, 19.261], [2.858, 2.909, 23.694], [2.864, 9.592, 22.163], [8.116, 0.494, 21.689], [4.612, 5.744, 21.682], [9.879, 7.091, 19.734], [1.109, 1.756, 23.266], [2.865, 0.468, 23.631], [3.183, 7.72, 15.637], [7.864, 4.082, 18.03], [6.309, 6.855, 19.074], [6.351, 3.013, 18.614], [6.361, 4.341, 22.168], [8.107, 3.216, 21.874], [1.108, 7.006, 23.266], [9.831, 4.468, 19.856], [8.029, 1.868, 19.434], [8.108, 5.744, 21.685], [0.843, 5.735, 19.616], [8.931, 10.327, 14.467], [4.663, 4.039, 18.346], [1.106, 0.497, 21.685], [1.098, 10.003, 17.805], [6.367, 9.592, 22.163], [10.111, 6.38, 16.339], [7.872, 8.215, 13.166], [9.172, 3.85, 12.315], [0.662, 1.564, 15.249], [5.232, 5.963, 16.448], [2.542, 3.946, 16.646], [5.571, 7.767, 17.328], [2.047, 7.671, 13.953], [6.267, 9.06, 15.812], [4.221, 4.872, 14.458], [3.523, 6.167, 11.176], [4.432, 9.423, 17.764], [5.316, 0.326, 16.375], [1.245, 9.428, 14.976], [2.756, 3.193, 18.472], [9.753, 1.574, 13.668], [6.615, 6.161, 14.283], [9.795, 8.66, 13.841], [1.662, 2.717, 11.787], [9.125, 1.24, 17.116], [1.543, 0.696, 19.551], [10.171, 4.162, 16.521], [1.399, 5.828, 15.088], [10.172, 8.662, 18.592], [2.21, 0.672, 14.142]]}, "structure_after_r2SCAN": {"cell_angstrom": [10.5, 10.5, 29.0], "elements": "O O Si O O O O Si O O O Si O O O Si O Si Si O O O O O O O Si O Si Si O O O Si O O Si O Si O Si O O O O Si O O Si O Si O O O O Si O O Si O O Si Si O O Si Si O Si Si O O O O Hf O O O O O O O O O Hf Hf O Hf Hf O O Hf O Hf O O O Hf O Hf Hf O O O O O O Hf Hf O O O Hf Hf O O Hf O Hf O O Hf O O O Hf O O O O Hf Hf O Hf O O O Hf O O O O Hf Hf O Mg O O O Mg Mg O O Mg O Mg O Mg Mg O Mg Mg O Mg O O Mg Mg", "tags": "100010011000011001001011001001101010111110011001111100111000010011110011221211122212221211122112112121212221221112121211222212211112221121112121111111111111111111111111", "positions_angstrom": [[6.435, 9.176, 9.954], [10.329, 9.98, 5.524], [3.38, 1.358, 6.227], [6.757, 5.049, 8.42], [0.753, 9.577, 10.102], [6.169, 8.656, 5.723], [4.841, 9.188, 7.906], [3.82, 8.982, 12.009], [4.328, 6.141, 9.454], [3.032, 5.545, 5.298], [8.821, 7.913, 5.599], [7.364, 7.682, 6.267], [7.902, 3.769, 6.452], [8.814, 4.66, 10.227], [2.49, 2.614, 13.696], [0.332, 0.782, 6.342], [10.494, 8.426, 7.632], [4.031, 2.104, 9.296], [10.331, 9.633, 8.721], [9.469, 2.91, 8.448], [10.369, 2.912, 10.978], [4.723, 3.605, 9.048], [9.144, 6.675, 14.508], [5.141, 0.894, 9.595], [10.488, 4.592, 6.743], [1.016, 7.548, 5.333], [10.05, 3.747, 9.684], [3.54, 8.05, 5.961], [9.413, 3.357, 6.887], [5.534, 5.08, 15.044], [2.991, 4.415, 11.979], [0.295, 0.471, 7.945], [2.883, 2.09, 10.37], [10.304, 8.426, 6.002], [3.276, 7.492, 12.382], [1.853, 0.997, 5.906], [0.952, 9.72, 11.727], [8.095, 7.213, 10.275], [7.831, 0.255, 19.981], [6.311, 3.649, 15.127], [3.671, 3.652, 13.207], [9.912, 2.078, 6.02], [6.963, 6.157, 5.963], [6.272, 5.149, 10.824], [0.805, 4.696, 9.229], [3.625, 4.202, 6.064], [1.872, 6.428, 7.464], [2.525, 9.969, 12.333], [7.693, 8.457, 9.315], [3.95, 9.119, 10.4], [5.415, 5.001, 9.396], [0.372, 0.567, 12.443], [3.558, 1.579, 7.834], [3.666, 2.724, 5.375], [6.108, 1.049, 14.69], [5.043, 9.788, 9.407], [5.098, 9.436, 12.869], [4.324, 0.111, 5.76], [2.386, 6.914, 5.98], [5.187, 4.408, 6.432], [7.48, 7.823, 7.866], [7.829, 6.623, 13.586], [4.714, 9.126, 6.304], [2.556, 3.998, 7.288], [0.495, 8.327, 12.438], [7.767, 5.741, 10.772], [6.356, 2.477, 13.946], [7.755, 2.418, 13.144], [6.7, 4.818, 6.809], [1.29, 4.928, 7.7], [8.233, 5.626, 12.359], [8.822, 9.604, 9.262], [6.13, 5.616, 23.604], [0.88, 8.37, 21.844], [2.488, 9.249, 16.535], [0.872, 5.642, 21.652], [8.364, 6.243, 17.471], [5.088, 2.869, 12.976], [-0.228, 3.382, 13.572], [4.384, 8.371, 21.832], [4.383, 0.396, 21.647], [6.131, 0.365, 23.6], [2.498, 4.64, 19.946], [2.628, 5.617, 23.598], [9.633, 9.489, 22.141], [7.879, 1.652, 23.236], [3.516, 6.669, 18.198], [7.879, 6.901, 23.234], [0.894, 3.484, 15.16], [9.717, 8.327, 16.683], [2.64, 9.551, 20.075], [4.38, 1.654, 23.23], [4.379, 3.12, 21.841], [4.306, -0.04, 19.398], [5.487, 1.148, 17.967], [9.63, 8.054, 23.668], [1.025, 6.204, 17.692], [10.027, 10.32, 16.166], [6.128, 8.057, 23.656], [4.454, 5.538, 19.484], [4.38, 6.906, 23.225], [0.668, 2.36, 18.725], [6.128, 2.806, 23.665], [6.389, 9.959, 19.967], [0.876, 3.117, 21.841], [9.627, 5.612, 23.604], [7.886, 8.366, 21.843], [9.387, 2.772, 18.055], [9.625, 4.236, 22.134], [9.627, 2.804, 23.661], [6.207, 4.331, 20.089], [3.281, 0.193, 15.554], [7.845, 5.711, 19.26], [2.627, 4.238, 22.134], [9.206, 9.902, 19.828], [2.634, 8.056, 23.655], [2.87, 5.754, 16.477], [9.634, 0.364, 23.613], [6.657, 9.636, 14.111], [3.163, 1.484, 19.252], [2.628, 2.806, 23.661], [2.633, 9.489, 22.13], [7.886, 0.39, 21.656], [4.381, 5.641, 21.648], [9.694, 6.959, 19.685], [0.878, 1.653, 23.233], [2.635, 0.365, 23.598], [2.983, 7.576, 15.568], [7.626, 3.944, 17.977], [6.105, 6.737, 19.045], [6.119, 2.896, 18.579], [6.13, 4.238, 22.135], [7.877, 3.113, 21.841], [0.877, 6.903, 23.232], [9.584, 4.339, 19.822], [7.803, 1.753, 19.416], [7.878, 5.641, 21.652], [0.626, 5.58, 19.575], [8.743, 10.229, 14.476], [4.455, 3.949, 18.278], [0.876, 0.394, 21.652], [0.948, 9.936, 17.774], [6.137, 9.489, 22.13], [9.93, 6.28, 16.342], [7.721, 8.156, 13.114], [8.987, 3.724, 12.244], [0.473, 1.434, 15.251], [5.081, 5.844, 16.364], [2.371, 3.803, 16.585], [5.35, 7.64, 17.284], [1.883, 7.5, 13.871], [6.094, 8.965, 15.786], [4.043, 4.782, 14.382], [3.34, 6.072, 11.065], [4.194, 9.31, 17.708], [5.1, 0.219, 16.322], [1.008, 9.289, 14.934], [2.567, 3.086, 18.421], [9.545, 1.462, 13.647], [6.44, 6.087, 14.162], [9.671, 8.611, 13.79], [1.63, 2.602, 11.698], [8.928, 1.11, 17.138], [1.358, 0.622, 19.509], [9.983, 4.047, 16.544], [1.203, 5.683, 15.054], [10.054, 8.576, 18.622], [1.987, 0.577, 14.099]]}, "run_times": ["melt and quench of 2 cells with the learned potential PET-MAD, 64 runs (168 atoms): 2,048 to 5,435 s each on 4 vCPUs (AMD EPYC, Intel Xeon).", "r²SCAN relaxation, 128 runs (168 atoms): 111 to 1,016 s each on 16 vCPUs (AMD EPYC, Intel Xeon).", "HSE06 single point, 4 runs (168 atoms): 385 to 671 s each on 16 vCPUs (AMD EPYC, Intel Xeon)."]}